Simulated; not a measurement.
{"conductor": "Ta (bcc)", "space_group": "Im-3m (229)", "shape": "a free-standing (110) film", "atoms_in_the_bare_cut's_repeat": "Ta4", "nominal_thickness_nm_at_r²SCAN's_lattice": 0.94, "series": ["The (110) films of Ta (bcc)"], "about": "The ballistic conductance counts the channels that are open along the current, with the atoms at rest. It's the most that this perfect periodic structure could pass, with ideal contacts, and isn't a resistivity: a real line conducts far less once it's longer than a mean free path, and roughness can scatter its surface's states most.", "method": "Plane-wave PAW DFT in VASP, in r²SCAN, PBEsol, RPBE and PBEsol+SOC, at 450 eV, with the datasets Ta_pv, about 15 Å of vacuum and no dipole correction. The structure is r²SCAN's, and in PBEsol and RPBE it's scaled evenly to that method's own bulk volume, without being relaxed again. PBEsol+SOC adds spin–orbit coupling to PBEsol's converged potential, without further self-consistency. The self-consistent run, which gives the work function, has a Gaussian smearing of 0.06 eV, and k-points that span 60 Å or more. In its fixed potential we took the bands and their slopes at 2232 k-points in r²SCAN, on a mesh that is 3 times as fine near the Fermi level. Our own script then continued each level linearly across its cell of that mesh, found the chemical potential at 300 K, and averaged the number of open channels over the electrons' energies. The bulk's values are calculated likewise, along the same direction. The nominal thickness is that of a layer that holds the conductor's atoms at the bulk's mean volume for an atom. The excess energy is at 0 K, over as much of the bulk crystal as its atoms make. 1 fΩ m² is 10⁻¹⁵ Ω m², and one quantum is 77.5 µS.", "structure_found_by": "It's a flat cut through the crystal. It keeps r²SCAN's bulk lattice along its plane, in the shortest repeat. PBEsol relaxed all its atoms, both as cut and from a shaken start with no symmetry. The shaken one ended no lower, to within 4 meV, so r²SCAN then relaxed the other. Longer repeats and other packings weren't searched, so it needn't be the lowest form, and a real film might reconstruct or break up. r²SCAN's relaxation has 0.1 eV of smearing, and k-points that span 40 Å or more. With those it also tried a start with parallel moments and one with mixed signs. No moment of 0.1 μB stayed that lowers the cell by 3 meV, so the final runs start with no spin.", "tests": "Our sums gave free electrons' exact conductance within 1% in one, two and three dimensions, but they can miscount at a node or a small gap, usually upwards, unless the mesh there is very fine. Several metals' bulk conductances are within about 1% of those that a second code, our DFT code, gave by another method, and CoSi's and CuAl2's within 3%. A finer mesh moved most tested bulks' by at most about 1%. In seven films, of Cu, Ru, Mo, NiAl, MoP, CoSi and NbAs, a cutoff of 600 eV, 5 Å more vacuum, denser k-points or a finer mesh for the bands moved r²SCAN's conductance by at most 1.1%, its excess energy by 0.4% and its work function by 0.03 eV (0.7%). ", "lab_check": "The conductance hasn't been checked against measurements. The work functions missed our check, on 24 clean faces of ten elements, in films of 1.5 nm or more, against Derry, Kern and Worth's recommended values (as arXiv:1902.07811 quotes them). On average r²SCAN's were 0.28 eV (5.9%) off, PBEsol's 0.20 eV (4.2%) and RPBE's 0.41 eV (8.7%), mostly too low, where our mark was 5%. Their changes between faces were 38 to 43% off, against a mark of 35%, though about 89% had the right sign.", "results": {"r²SCAN": {"ballistic_conductance_along": {"[1-1-1]": {"in_quanta_of_2e2_over_h_per_nm_of_width": 15.4, "per_area_of_the_cross_section_per_fOhm_m2": 1.27, "the_bulk's_per_fOhm_m2": 1.71, "over_the_bulk's": 0.746, "quanta_with_the_chemical_potential_shifted_by_eV": {"-0.2": 18.2, "-0.1": 16.1, "+0.1": 15.6, "+0.2": 15.2}, "conductivity_over_the_bulk's_if_all_states_had_one_lifetime": 0.618}, "[001]": {"in_quanta_of_2e2_over_h_per_nm_of_width": 18.3, "per_area_of_the_cross_section_per_fOhm_m2": 1.52, "the_bulk's_per_fOhm_m2": 1.76, "over_the_bulk's": 0.862, "quanta_with_the_chemical_potential_shifted_by_eV": {"-0.2": 21.9, "-0.1": 19.1, "+0.1": 18.2, "+0.2": 17.6}, "conductivity_over_the_bulk's_if_all_states_had_one_lifetime": 0.805}}, "density_of_states_at_the_chemical_potential_per_eV_and_atom_of_the_conductor": 1.08, "the_bulk's_density_of_states": 1.22, "work_function_eV": 4.9, "excess_energy_eV_per_atom": 0.611, "excess_energy_per_nominal_surface_J_m2": 2.53}, "PBEsol": {"lengths_scaled_by": 0.992, "ballistic_conductance_along": {"[1-1-1]": {"in_quanta_of_2e2_over_h_per_nm_of_width": 16.3, "per_area_of_the_cross_section_per_fOhm_m2": 1.36, "the_bulk's_per_fOhm_m2": 1.8, "over_the_bulk's": 0.757, "quanta_with_the_chemical_potential_shifted_by_eV": {"-0.2": 18.5, "-0.1": 17.5, "+0.1": 15.8, "+0.2": 14.8}, "conductivity_over_the_bulk's_if_all_states_had_one_lifetime": 0.602}, "[001]": {"in_quanta_of_2e2_over_h_per_nm_of_width": 19.3, "per_area_of_the_cross_section_per_fOhm_m2": 1.61, "the_bulk's_per_fOhm_m2": 1.85, "over_the_bulk's": 0.872, "quanta_with_the_chemical_potential_shifted_by_eV": {"-0.2": 22.1, "-0.1": 21.0, "+0.1": 17.8, "+0.2": 17.0}, "conductivity_over_the_bulk's_if_all_states_had_one_lifetime": 0.776}}, "density_of_states_at_the_chemical_potential_per_eV_and_atom_of_the_conductor": 1.26, "the_bulk's_density_of_states": 1.26, "work_function_eV": 4.88, "excess_energy_eV_per_atom": 0.613, "excess_energy_per_nominal_surface_J_m2": 2.58}, "RPBE": {"lengths_scaled_by": 1.0092, "ballistic_conductance_along": {"[1-1-1]": {"in_quanta_of_2e2_over_h_per_nm_of_width": 15.4, "per_area_of_the_cross_section_per_fOhm_m2": 1.26, "the_bulk's_per_fOhm_m2": 1.69, "over_the_bulk's": 0.746, "quanta_with_the_chemical_potential_shifted_by_eV": {"-0.2": 18.3, "-0.1": 16.4, "+0.1": 15.7, "+0.2": 14.9}, "conductivity_over_the_bulk's_if_all_states_had_one_lifetime": 0.612}, "[001]": {"in_quanta_of_2e2_over_h_per_nm_of_width": 18.2, "per_area_of_the_cross_section_per_fOhm_m2": 1.5, "the_bulk's_per_fOhm_m2": 1.74, "over_the_bulk's": 0.859, "quanta_with_the_chemical_potential_shifted_by_eV": {"-0.2": 22.0, "-0.1": 19.5, "+0.1": 17.7, "+0.2": 17.2}, "conductivity_over_the_bulk's_if_all_states_had_one_lifetime": 0.791}}, "density_of_states_at_the_chemical_potential_per_eV_and_atom_of_the_conductor": 1.21, "the_bulk's_density_of_states": 1.33, "work_function_eV": 4.67, "excess_energy_eV_per_atom": 0.542, "excess_energy_per_nominal_surface_J_m2": 2.2}, "PBEsol+SOC": {"lengths_scaled_by": 0.992, "ballistic_conductance_along": {"[1-1-1]": {"in_quanta_of_2e2_over_h_per_nm_of_width": 16.3, "per_area_of_the_cross_section_per_fOhm_m2": 1.36, "the_bulk's_per_fOhm_m2": 1.81, "over_the_bulk's": 0.748, "quanta_with_the_chemical_potential_shifted_by_eV": {"-0.2": 17.8, "-0.1": 17.2, "+0.1": 15.1, "+0.2": 13.6}, "conductivity_over_the_bulk's_if_all_states_had_one_lifetime": 0.574}, "[001]": {"in_quanta_of_2e2_over_h_per_nm_of_width": 19.5, "per_area_of_the_cross_section_per_fOhm_m2": 1.63, "the_bulk's_per_fOhm_m2": 1.86, "over_the_bulk's": 0.873, "quanta_with_the_chemical_potential_shifted_by_eV": {"-0.2": 21.7, "-0.1": 20.9, "+0.1": 17.5, "+0.2": 16.4}, "conductivity_over_the_bulk's_if_all_states_had_one_lifetime": 0.763}}, "density_of_states_at_the_chemical_potential_per_eV_and_atom_of_the_conductor": 1.33, "the_bulk's_density_of_states": 1.3}}, "agreement_on_the_conductance_per_area": {"[1-1-1]": {"range_across_methods_as_percent_of_their_mean": 8, "it_is": "below the bulk's in every method"}, "[001]": {"range_across_methods_as_percent_of_their_mean": 8, "it_is": "below the bulk's in every method"}}, "inside_the_film": {"about": "In r²SCAN. The shares of the conductance along [1-1-1] weigh each state by its projections on the atoms' spheres, which favour d orbitals.", "layers": 4, "spacings_of_the_top_layers_in_the_bulk_and_here_A": [[2.34, 2.227], [2.34, 2.34], [2.34, 2.227]], "percent_of_the_conductance_by_layer_from_the_top": [["Ta", 29.5], ["Ta", 20.5], ["Ta", 20.5], ["Ta", 29.5]]}, "structure_in_r²SCAN": {"repeat_A": [[2.8655, 0.0, 0.0], [-0.9551, 2.7016, 0.0]], "currents'_directions": {"[1-1-1]": [1.0, 0.0, 0.0], "[001]": [0.577, 0.816, 0.0]}, "atoms_A": [["Ta", 0.955, 1.351, 7.603], ["Ta", 0.0, 0.0, 9.83], ["Ta", 0.955, 1.351, 12.17], ["Ta", 0.0, 0.0, 14.397]]}, "run_times": ["r²SCAN relaxation of a bulk crystal, in VASP, 2 runs (1 atoms): 11 to 31 s each on 16 vCPUs (AMD EPYC, Intel Xeon).", "r²SCAN bands of a bulk crystal, in VASP (1 atoms): 319 s on 16 vCPUs (Intel Xeon).", "PBEsol relaxation of a bulk crystal, in VASP, 2 runs (1 atoms): 5 to 12 s each on 16 vCPUs (AMD EPYC, Intel Xeon).", "PBEsol bands of a bulk crystal, in VASP (1 atoms): 77 s on 16 vCPUs (AMD EPYC).", "RPBE relaxation of a bulk crystal, in VASP, 2 runs (1 atoms): 8 to 14 s each on 16 vCPUs (AMD EPYC).", "RPBE bands of a bulk crystal, in VASP (1 atoms): 88 s on 16 vCPUs (AMD EPYC).", "PBEsol bands with spin–orbit coupling of a bulk crystal, in VASP (1 atoms): 309 s on 16 vCPUs (Intel Xeon).", "PBEsol relaxation of a film, in VASP, 2 runs (4 atoms): 88 to 89 s each on 16 vCPUs (AMD EPYC, Intel Xeon).", "r²SCAN relaxation of a film, in VASP (4 atoms): 258 s on 16 vCPUs (AMD EPYC).", "r²SCAN single point of a film, in VASP, 2 runs (4 atoms): 171 to 673 s each on 16 vCPUs (AMD EPYC, Intel Xeon).", "r²SCAN bands of a film, in VASP (4 atoms): 2,524 s on 16 vCPUs (AMD EPYC).", "r²SCAN single point of a bulk crystal, in VASP (1 atoms): 79 s on 16 vCPUs (AMD EPYC).", "PBEsol bands of a film, in VASP (4 atoms): 820 s on 16 vCPUs (AMD EPYC).", "PBEsol single point of a bulk crystal, in VASP (1 atoms): 53 s on 16 vCPUs (AMD EPYC).", "RPBE bands of a film, in VASP (4 atoms): 816 s on 16 vCPUs (AMD EPYC).", "RPBE single point of a bulk crystal, in VASP (1 atoms): 39 s on 16 vCPUs (AMD EPYC).", "PBEsol bands with spin–orbit coupling of a film, in VASP (4 atoms): 4,378 s on 16 vCPUs (AMD EPYC)."]}